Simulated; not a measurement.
{"formula": "Nb2Pd3Se8", "space_group": "Pbam", "property": "point defect", "of": {"defect": "Pd vacancy", "site": ["Pd", "2a", 0, 0, 0]}, "method": {"name": "r²SCAN supercell at one k-point, searched from several starting structures in PBEsol, corrected for its size, and set against HSE06's band edges", "program": "VASP 6.6.1, with our DFT code for the band edges and the permittivity, and pydefect 0.10.1 for the correction"}, "notes": ["Each charge's spin was chosen at a k-point that splits degenerate levels, and in PBEsol unless another came close there, so a higher one may be the true one."], "caution": "Some of these results are doubtful; see the notes after them.", "values": {"host_band_gap_eV": 1.01, "stable_charges": [2, 0, -1, -2], "transition_levels": [{"charges": "+2/0", "above_valence_band_eV": 0.39, "below_conduction_band_eV": 0.62}, {"charges": "0/-1", "above_valence_band_eV": 0.62, "below_conduction_band_eV": 0.39}, {"charges": "-1/-2", "above_valence_band_eV": 0.87, "below_conduction_band_eV": 0.14}], "formation_energy_with_fermi_level_at_valence_band_top_eV": {"+2": 0.62, "0": 1.4, "-1": 2.01, "-2": 2.88}, "formation_energy_with_fermi_level_in_mid_gap_eV": 1.4, "growth_for_these_energies": {"favours_the_defect": "most", "chemical_potentials_from_elements_at_0_K_eV": {"Pd": -0.98}, "in_equilibrium_with": ["solid Nb₂PdSe₆ (structure by analogy)", "solid Nb₂Se₉ from the Materials Project"]}, "opposite_growth": {"chemical_potentials_from_elements_at_0_K_eV": {"Pd": -0.1}, "in_equilibrium_with": ["solid NbPd₈ from OQMD", "solid Pd₁₇Se₁₅ from the Materials Project"], "adds_to_formation_energy_eV": 0.87}, "unpaired_electrons": {"+2": 0, "0": null, "-1": 1, "-2": 0}, "capture_of_a_carrier": {"charge_before": -1, "captures": "hole", "zero_phonon_line_eV": 0.62, "relaxation_energy_eV": 0.08, "mean_phonon_energy_meV": null, "huang_rhys_factor": null, "classical_barrier_to_nonradiative_capture_eV": null, "emission_peak_if_radiative_eV": 0.54, "emission_width_at_300_K_eV": 0.15}}, "structure": {"cell": {"a": 11.029, "b": 15.384, "c": 3.592}, "sites": [["Pd", "2a", 0, 0, 0], ["Pd", "4g", 0.1398, 0.2776, 0], ["Nb", "4h", 0.2, 0.8776, 0.5], ["Se", "4g", 0.0316, 0.8427, 0], ["Se", "4g", 0.2227, 0.0011, 0], ["Se", "4h", 0.0672, 0.3756, 0.5], ["Se", "4h", 0.2341, 0.7131, 0.5]], "relaxed_in": "r²SCAN", "starting_structure": "a calculated one from the Materials Project"}, "ground_state": {"method": "r²SCAN", "program": "our DFT code", "energy_above_hull_meV_per_atom": 0, "magnetic_order": "none"}, "notes_on_the_results": {"notes": ["Charges from +2 to −2 were calculated, in a supercell of 78 atoms whose images lie 10.8 Å apart. There, at one mean-value k-point, away from Γ, VASP relaxed 29 defect structures with PBEsol, and then, with r²SCAN, the best at each charge that the defect held. A relaxation stops, often at its first step in the second functional, once it is predicted to gain under 4 meV more in the first or 8 meV in the second, and that gain is counted. One that runs out of steps may have up to 50 meV left. The size correction (after Kumagai and Oba) uses a static permittivity of 12.9 to 19.2 by axis. Of two sites it is on the one that is lowest at a charge of −2, by 0.53 eV in PBEsol. Its other charges were started only there, and on another site its levels may differ.", "Aligned by the mean electrostatic potential, HSE06's valence-band top lies 0.25 eV below r²SCAN's, and its conduction-band bottom 0.05 eV above r²SCAN's, whose gap is 0.70 eV with the supercell's settings. Unless it is said below, a deep level stays put while those edges move, so its depth changes by that edge's shift.", "The level (+2/0) takes more than one electron at once (negative U), and there the charge +1 lies at most 0.39 eV higher (as 0 with a free hole).", "At a charge of −2, its 4 nearest Se (at first 2.45 Å away) move about 0.05 Å inwards. At a charge of −1, with one unpaired electron and 53% of the atoms' spin on four Se, its 4 nearest Se (at first 2.45 Å away) move about 0.1 Å inwards. At a charge of 0, its 4 nearest Se (at first 2.45 Å away) move about 0.2 Å inwards. At a charge of +2, its 4 nearest Se (at first 2.45 Å away) move by up to 0.6 Å inwards.", "At a charge of −1 the defect can capture a hole from the valence-band top, which frees 0.62 eV. The atoms then move, by 3.2 amu^½ Å in mass-weighted distance, and give 0.08 eV to phonons, so the emission peaks at 0.54 eV. They relax too little within the cell for the phonons' energy to be told from noise, but by a classical estimate the band is 0.15 eV wide at half its height at 300 K. As it came, that energy is 16 meV, for a Huang–Rhys factor of 4.9, which is only for information. The two states' parabolas cross 0.91 eV up, which is the classical barrier to capture without light. Any error in HSE06's gap passes into these energies. With so little relaxation the barrier can't be told from noise either. In our tests in GaN, this method's emission peaks were 0.15 to 0.9 eV too low.", "At a charge of 0 or above, the vacancy's holes can bond the anions around it in many ways. So further starting structures brought those anions together, or moved one towards the empty site. The most promising new structures, if any, were also relaxed in r²SCAN, and count where it finds them clearly lower. A still lower one isn't ruled out. The spin isn't settled, since with two unpaired electrons the charge of 0 lies only about 0.02 eV higher than with none. That near the conduction-band bottom, and at so high a charge, (−1/−2) may not lie in the gap at all, given the error of the correction for the cell's size.", "The remaining notes are on the crystal's structure and ground state.", "At its size, the gap in r²SCAN is typically 20 to 40% too narrow, by our tests, and can be under half the real one."], "on_the_method": {"known_error": "This sort of defect wasn't checked systematically, but donors' levels deeper than 0.1 eV were 0.4 eV from measured ones on average, and anion vacancies' 0.6 eV; formation energies were 0.5 eV off for Schottky and Frenkel pairs, nearly all in halides, and a like calculation of neutral oxygen vacancies was 0.8 eV off."}}, "run_times": {"this_property": ["Our DFT code, r²SCAN single point (26 atoms, 20 k-points): 37 s on 4 vCPUs (Intel Xeon).", "Our DFT code, HSE06 single point with band energies (26 atoms, 24 k-points, bands at 4 k-points): 7.4 min on 32 vCPUs (Intel Xeon).", "Our DFT code, HSE06 single point (26 atoms, 24 k-points): 7.0 min on 32 vCPUs (Intel Xeon).", "Our DFT code, r²SCAN single point with band energies (26 atoms, 32 k-points, bands at 4 k-points): 84 s on 4 vCPUs (Intel Xeon).", "Our DFT code, r²SCAN DFPT Γ-point phonons, permittivity and Born charges with their ground state (26 atoms, 72 k-points, further k-points of its own for the field's response): 11 min on 16 vCPUs (Intel Xeon).", "pydefect, finite-size charge corrections, 26 runs: 2 to 3 s each on 4 vCPUs, summing to 67 s.", "Its runs, timed or not, include those on the perfect crystal, and any on an element, but not those behind its hull of competing phases."]}}